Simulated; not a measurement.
{"formula": "AuGaS2", "space_group": "Cc", "property": "lattice thermal conductivity", "of": {"temperature_K": 300}, "method": {"name": "the phonons' Boltzmann equation with three-phonon, four-phonon and isotope scattering, and wave-like tunnelling between branches, on forces from r²SCAN", "program": "The DFT code, phono3py 4.13 and FourPhonon 1.3, with our own scripts for the force constants", "known_error": "In our test of r²SCAN near 300 K on 44 crystals that are bonded in three dimensions, it lay typically 13% above single crystals' measured values and 50% above polycrystals', and one in ten was off by a factor of 2."}, "notes": ["The crystal is taken as perfectly ordered, and any mixing of its elements on one kind of site, as in a solid solution, would usually lower the conductivity, and greatly if their masses differ widely.", "The conductivity is a mean over directions, for the perfect lattice as it is at 0 K, whether or not that survives to this temperature.", "The force constants were fitted to the forces in 178 randomly displaced supercells, with Born charges found by perturbation theory with r²SCAN.", "The strongest bonds set the cubic forces' share, which says little of a loosely held atom.", "The carriers' medians are weighted by the heat that each mode carries, and that of the free path needn't be the product of the other two. These medians follow whichever modes still carry the heat, so more scattering can raise them.", "The carriers' speed along a direction is only its part that way, and the figures that name no direction are of the mean.", "Branches are counted from the lowest at each wavevector.", "The phonons' mesh has 1,386 wavevectors, and a listed mode's share of the heat is that of all its equivalent wavevectors together. The modes nearest Γ also stand for the longer waves that the mesh misses, so their shares, and those of the lowest frequencies, depend on the mesh. The four-phonon rates are sampled at random, so the lifetime and share of a mode that is scattered mostly that way can be far off.", "Tunnelling between branches is in the conductivity, and is left out of the shares of the heat and of the medians.", "Wavevectors q are in the reciprocal axes of the conventional cell.", "The values leave out spin–orbit coupling.", "The remaining notes are on the crystal's structure and ground state.", "The gap in r²SCAN is typically 20 to 30% too narrow, by our tests.", "With spin–orbit coupling a gap in r²SCAN is usually too narrow, so it needn't be nearer the real one than the gap without."], "caution": "Some of these results are doubtful; see the notes after them.", "values": {"conductivity_W_per_m_K": 2.8, "conductivity_by_axis_W_per_m_K": {"a": 3.9, "b": 1.8, "c": 2.2}, "principal_conductivities_W_per_m_K": [1.8, 2.1, 4.5], "isotopically_pure_conductivity_W_per_m_K": 2.8, "conductivity_in_100_nm_grains_W_per_m_K": 1.6, "conductivity_by_axis_within_one_100_nm_grain_W_per_m_K": {"a": 2.1, "b": 1.0, "c": 1.5}, "frequency_below_which_heat_is_carried_in_100_nm_grains_cm-1": {"50%": 36, "90%": 121}, "percent_of_heat_by_the_lowest_three_branches_in_100_nm_grains": 68, "lattice_thermal_diffusivity_mm2_per_s": 1.6, "isochoric_heat_capacity_MJ_per_m3_K": 1.71, "heat_carriers": {"median_free_path_nm": 70, "median_speed_km_per_s": 1.6, "median_lifetime_ps": 35, "percent_of_heat_capacity_that_carries_half_the_heat": 0.6}, "heat_carriers_along_the_best_direction": {"median_speed_km_per_s": 1.5, "median_lifetime_ps": 39, "percent_of_heat_capacity_that_carries_half_the_heat": 0.26}, "heat_carriers_along_the_worst_direction": {"median_speed_km_per_s": 1.2, "median_lifetime_ps": 38, "percent_of_heat_capacity_that_carries_half_the_heat": 0.28}, "frequency_below_which_heat_is_carried_cm-1": {"50%": 29, "90%": 91}, "percent_of_heat_by_frequency_cm-1": {"0 to 20": 31, "20 to 40": 41, "40 to 60": 9, "60 to 80": 5, "80 to 100": 5, "100 to 120": 3, "120 to 140": 3, "over 140": 3}, "percent_of_heat_by_branch": {"1": 27, "2": 22, "3": 32, "4": 1, "5": 1, "6": 1, "7 to 24": 17}, "modes_that_carry_the_most_heat": [{"branch": 3, "at": "q = (0, 0, 1/11)", "equivalent_wavevectors": 2, "frequency_cm-1": 17, "speed_km_per_s": 3.5, "lifetime_ps": 170, "percent_of_heat": 5.4}, {"branch": 3, "at": "q = (1/7, 1/9, 0)", "equivalent_wavevectors": 4, "frequency_cm-1": 31, "speed_km_per_s": 3.5, "lifetime_ps": 54, "percent_of_heat": 2.7}, {"branch": 3, "at": "q = (0, 1/9, 1/11)", "equivalent_wavevectors": 4, "frequency_cm-1": 22, "speed_km_per_s": 3.0, "lifetime_ps": 62, "percent_of_heat": 2.2}, {"branch": 3, "at": "q = (1/7, 0, 0)", "equivalent_wavevectors": 2, "frequency_cm-1": 29, "speed_km_per_s": 3.8, "lifetime_ps": 62, "percent_of_heat": 2.2}, {"branch": 1, "at": "q = (1/7, 0, 0)", "equivalent_wavevectors": 2, "frequency_cm-1": 10, "speed_km_per_s": 1.5, "lifetime_ps": 400, "percent_of_heat": 2.2}, {"branch": 3, "at": "q = (1/7, 1/9, −1/11)", "equivalent_wavevectors": 4, "frequency_cm-1": 22, "speed_km_per_s": 3.0, "lifetime_ps": 58, "percent_of_heat": 2.0}, {"branch": 1, "at": "q = (1/7, 1/9, 0)", "equivalent_wavevectors": 4, "frequency_cm-1": 12, "speed_km_per_s": 1.5, "lifetime_ps": 200, "percent_of_heat": 1.8}, {"branch": 3, "at": "q = (0, 1/9, 0)", "equivalent_wavevectors": 2, "frequency_cm-1": 10, "speed_km_per_s": 2.2, "lifetime_ps": 220, "percent_of_heat": 1.8}], "heat_capacity_weighted_anharmonic_linewidth_percent_of_frequency": 1.7, "cubic_forces_at_classical_thermal_displacements_percent_of_harmonic": 19, "four_phonon_percent_of_heat_carrying_phonons_scattering": 24, "tunnelling_percent_of_conductivity": 2}, "structure": {"cell": {"a": 8.648, "b": 8.611, "c": 6.265, "beta": 131.18}, "sites": [["Au", "4a", 0, 0.0125, 0], ["Ga", "4a", 0.0865, 0.3797, 0.4597], ["S", "4a", 0.1691, 0.38, 0.1793], ["S", "4a", 0.2568, 0.1706, 0.7707]], "relaxed_in": "r²SCAN", "starting_structure": "a calculated one from the Alexandria database"}, "ground_state": {"method": "r²SCAN", "program": "dft", "energy_above_hull_meV_per_atom": 34, "magnetic_order": "none"}, "notes_on_the_results": {"notes": ["The direction of the lowest principal value lies along b.", "The conductivity would be 55% higher without four-phonon scattering, and unchanged in the relaxation-time approximation. The rise without four-phonon scattering is more than those collisions' share suggests, partly since it rests on modes with little other scattering, which are sampled coarsely.", "Our own correction for the longest sound waves, which phono3py's mesh samples poorly, gives 14% of the conductivity.", "The grains' walls are taken to scatter every phonon. The conductivity in grains includes 0.06 W/(m K) of tunnelling, which was calculated again with the walls' scattering added to the modes' widths. The values by axis within one grain include tunnelling.", "By the fitted force constants, the lowest optical mode at Γ is 57 cm⁻¹, moving the atoms mostly along c, with 96% of its kinetic energy on Au; and the lowest mode of the waves that double the cell, at q = (1/2, 1/2, 1/2), is 34 cm⁻¹, moving the atoms mostly along b, with 74% of its kinetic energy on Au, 13% on S and 13% on Ga. Under 40 cm⁻¹ the fit can be off by tens of cm⁻¹, and can hide a weak instability. A mode can be low because its atoms are heavy, so these shares needn't show which atom is held most loosely.", "A separate calculation of its harmonic spectrum, by frozen waves, found no imaginary mode at its own wavevectors.", "The remaining notes are on the crystal's structure and ground state.", "Learned potentials relaxed some other structures of this formula and put them higher, and DFT didn't calculate them, so one may still be lower."]}, "run_times": {"this_property": ["Drawing of randomly displaced supercells: 2 s on 4 vCPUs (AMD EPYC).", "r²SCAN single point, 68 runs: from 5 s (40 atoms, 9 k-points) to 15 s (40 atoms, 16 k-points) on 16 vCPUs (AMD EPYC), summing to 11 min.", "r²SCAN single point, 114 runs: from 11 s (24 atoms, 9 k-points) to 30 s (32 atoms, 12 k-points) on 4 vCPUs (AMD EPYC), summing to 38 min.", "r²SCAN DFPT permittivity and Born charges with their ground state (8 atoms, 100 k-points, further k-points of its own for the field's response): 38 s on 16 vCPUs (AMD EPYC).", "phono3py and FourPhonon, phonon Boltzmann transport with three-phonon scattering and randomly sampled four-phonon processes, after a fit of force constants to given forces (8 atoms, 1,386 three-phonon q-points): 5.9 min on 16 vCPUs (AMD EPYC).", "Together these used 7.3 vCPU-hours."]}}